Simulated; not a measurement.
{"material": "amorphous SiO₂/largely crystalline HfO₂ with an oxide layer of 75% Dy and 25% Sn", "family": "dipole layers between amorphous silica and largely crystalline hafnia", "design": {"dopant": "Dy", "codopant": "Sn", "share": 25}, "added_cations_1e14_per_cm2": {"Dy": 5.44, "Sn": 1.81}, "method": "Learned potentials made this structure. NEP89 quenched the two films, and PET-MAD relaxed them, and then, with every mass set to 25 u, melted the middle of the stack at 5000 K, held it at 3200 K for 4.5 ps, cooled it to 1400 K in 9 ps and then to 100 K, and relaxed it. r²SCAN in our DFT code at 500 eV (PAW, Γ point, dipole correction) then relaxed it for up to 12 steps, towards 0.12 eV/Å. Atoms tagged 0 stayed where the potentials put them, and those tagged 2 moved as one body. The undoped stacks' and crystalline oxides' values were calculated beforehand in our DFT code, with the same PAW files. A threshold shift is the vacuum step of a blank, which is the same stack with a layer of HfO₂, less this stack's. The learned potential is poor for open 4f shells, so it melted Y in place of Dy, and only the DFT relaxation tells the two apart. There Dy is trivalent, with its 4f electrons held in the core, so their levels are left out of the gap.", "check_against_measurements": "This method missed its check: for six elements, differences between mean shifts were 0.32 V off, where 0.25 was allowed and predicting no change gives 0.44. That supports a large change's direction, and not its size. The other quantities are unchecked. Measured with Dy alone, in other stacks: about −0.25 V from a 1 nm cap, of which an unknown share reached the interface (Van Elshocht et al., Journal of Vacuum Science and Technology B 27, 209, 2009). No measured shift was compared for Sn.", "limits": "There is no silicon channel, gate metal or fixed charge, and the layer was put at the interface by hand. The potentials have no explicit long-range electrostatics. PET-MAD's energies favour large dipoles more than r²SCAN's do, so it probably exaggerates differences between layers. The slab's free faces can set its gap. The melt's height is fixed by an assumed volume for each oxide, which the added thickness mostly repeats.", "note": "This is one small glass. Its step scatters from glass to glass by 0.6 to 1.2 V, depending on the layer, so only the mean of many is a prediction. A state's shares are as our DFT code divides it among the atoms, and another division would give other shares.", "caution": "Some of these results are doubtful; see the notes after them.", "zero_of_the_shifts": "The blank only adds HfO₂ to HfO₂, which should shift nothing, yet its vacuum step lies 0.26 ± 0.05 V from that of the stack with no layer, for an unknown cause. So the zero of these shifts is unsure by about that much, and those from the blank were mostly more negative than the measured ones. This layer's mean shift is negative from the blank and positive from the stack with no layer, so the calculation doesn't show which way it moves a threshold.", "threshold_shift_of_all_cells_V": {"mean": -0.245, "standard_error": 0.073, "cells": 123, "mean_from_the_stack_with_no_layer": 0.01}, "r2SCAN": {"vacuum_step_hafnia_less_silica_eV": -1.555, "slab_gap_eV": 2.253, "highest_filled_state_shares": {"Si": 0.0, "O": 0.95, "Hf": 0.03, "Sn": 0.01, "Dy": 0.01}, "lowest_empty_state_shares": {"Si": 0.03, "O": 0.51, "Hf": 0.01, "Sn": 0.44, "Dy": 0.01}, "threshold_shift_V": -0.24, "largest_force_left_eV_per_angstrom": 0.6, "dopants": {"Dy": {"effective_coordination_number": 5.75, "oxygen_bond_angstrom": 2.294, "share_of_its_oxygens_on_Si": 0.44, "share_of_its_oxygens_on_Hf": 0.62}, "Sn": {"effective_coordination_number": 4.55, "oxygen_bond_angstrom": 1.997, "share_of_its_oxygens_on_Si": 0.33, "share_of_its_oxygens_on_Hf": 0.67}}, "Si_O_Si_bridges": 41, "oxygens_on_one_Si": 14, "O_O_bonds": 0}, "structure_from_the_learned_potentials": {"cell_angstrom": [10.5, 10.5, 29.0], "elements": "Si O O Si O O Si O O O O O O O O O O O Si Si O Si O O O O Si Si O O Si O O Si Si O Si O Si Si O O O O Si Si O O O O O O O Si Si O O O Si Si Si O O Si O O O Si O O O Si O O O O Hf O O O O Hf O O O O Hf O O O O O O Hf O Hf O O Hf O O O O Hf Hf Hf Hf Hf O Hf Hf Hf Hf O Hf Hf Hf O Hf O O O O Hf O Hf O O O O O O O O O O Hf O O Hf O Hf O O Sn Dy Dy O O Dy O O O O Dy O O O O Dy O Sn Dy O O", "tags": "001001101000110110010000100110111011001001111000011011011100100101110101111211211112112222121222212212221121211121221122111221112212122211222112111111111111111111111", "positions_angstrom": [[9.808, 4.388, 5.965], [6.827, 3.411, 7.759], [9.635, 6.603, 12.183], [0.954, 9.727, 6.412], [6.502, 7.398, 5.416], [5.041, 6.897, 9.756], [3.026, 4.52, 9.17], [2.878, 5.903, 8.321], [8.609, 7.45, 9.758], [0.759, 0.532, 5.426], [5.803, 4.938, 5.968], [9.678, 7.114, 7.42], [5.721, 5.864, 12.135], [4.626, 0.741, 11.578], [9.866, 4.404, 7.58], [2.996, 8.271, 9.306], [9.828, 0.93, 12.148], [4.779, 7.23, 7.253], [6.358, 0.833, 6.4], [8.784, 0.077, 11.129], [8.28, 4.0, 5.57], [10.03, 7.358, 5.857], [0.396, 3.266, 5.472], [7.738, 0.859, 7.299], [9.362, 4.029, 13.041], [0.888, 8.255, 5.731], [6.811, 3.658, 6.162], [10.1, 0.73, 13.849], [2.456, 9.952, 11.254], [4.859, 0.7, 7.116], [10.482, 4.254, 9.089], [2.846, 7.544, 11.979], [6.251, 4.622, 10.006], [3.263, 0.778, 7.551], [5.834, 3.433, 9.009], [3.639, 4.927, 10.687], [3.914, 7.117, 8.596], [10.159, 9.804, 7.434], [6.05, 1.615, 11.434], [6.037, 6.415, 6.611], [4.265, 3.652, 8.578], [1.146, 5.065, 12.965], [5.971, 2.111, 9.907], [1.598, 3.828, 9.077], [5.172, 5.592, 10.677], [0.844, 1.93, 6.277], [7.196, 6.24, 7.77], [6.655, 10.052, 5.419], [10.175, 5.834, 5.29], [2.372, 2.121, 11.32], [0.012, 5.707, 9.845], [2.39, 1.992, 6.84], [8.944, 1.627, 14.545], [3.133, 0.868, 10.768], [7.415, 8.677, 5.813], [0.649, 8.102, 10.564], [9.842, 3.203, 10.09], [3.289, 0.853, 9.161], [9.21, 0.554, 7.946], [8.287, 7.394, 8.188], [9.991, 5.452, 13.314], [6.299, 2.237, 5.556], [8.869, 8.301, 5.169], [2.216, 8.424, 10.737], [10.222, 1.77, 7.477], [4.507, 6.541, 14.19], [7.287, 0.596, 11.506], [5.834, 6.952, 13.305], [7.6, 8.695, 7.456], [9.094, 0.345, 9.562], [2.43, 9.941, 7.08], [9.936, 7.007, 10.623], [7.233, 6.877, 14.112], [7.511, 0.059, 17.821], [5.94, 5.503, 20.078], [6.098, 8.977, 23.82], [4.156, 7.278, 16.386], [7.618, 7.879, 19.266], [2.6, 8.98, 23.822], [2.686, 0.325, 20.151], [6.599, 0.218, 14.492], [7.187, 2.447, 14.492], [1.314, 0.401, 17.887], [4.345, 6.574, 21.817], [4.532, 8.129, 18.324], [0.112, 8.122, 18.572], [4.343, 2.576, 23.394], [9.596, 6.538, 23.778], [0.846, 9.299, 22.008], [2.596, 3.725, 23.831], [9.815, 6.095, 14.805], [6.094, 1.284, 23.764], [9.698, 5.559, 20.207], [2.597, 10.414, 22.288], [0.839, 1.329, 21.808], [6.098, 10.415, 22.291], [4.342, 1.324, 21.808], [5.939, 6.274, 16.485], [9.598, 10.418, 22.294], [9.598, 8.982, 23.826], [4.109, 3.128, 18.562], [4.348, 9.297, 22.002], [7.847, 1.328, 21.812], [4.348, 7.83, 23.398], [8.795, 9.026, 18.322], [4.195, 6.656, 19.655], [0.844, 2.576, 23.398], [7.809, 1.264, 19.599], [6.091, 3.725, 23.821], [0.655, 1.358, 19.584], [7.839, 6.011, 19.638], [7.832, 6.06, 15.946], [7.849, 7.831, 23.399], [4.338, 0.333, 18.045], [6.095, 5.165, 22.297], [2.595, 5.166, 22.304], [0.894, 6.653, 19.712], [6.16, 2.562, 12.731], [0.847, 7.833, 23.403], [9.595, 1.286, 23.769], [1.577, 2.994, 19.403], [3.99, 0.733, 15.324], [2.395, 8.526, 16.824], [9.597, 5.168, 22.305], [7.85, 6.577, 21.816], [2.832, 9.463, 18.527], [9.445, 10.305, 19.992], [6.057, 0.223, 20.243], [7.847, 4.051, 22.011], [7.851, 9.299, 22.006], [2.599, 5.409, 20.136], [2.597, 6.538, 23.774], [9.432, 2.284, 19.216], [2.592, 1.283, 23.759], [0.846, 4.052, 22.016], [6.1, 6.535, 23.769], [5.705, 0.208, 16.497], [8.779, 7.899, 16.584], [4.342, 4.048, 22.006], [7.845, 2.579, 23.398], [9.594, 3.728, 23.83], [4.567, 1.536, 19.694], [7.899, 5.194, 17.851], [0.843, 6.579, 21.82], [2.654, 6.236, 13.425], [2.074, 1.42, 15.984], [8.004, 8.962, 13.723], [2.527, 7.957, 19.879], [1.021, 1.453, 14.038], [0.451, 2.911, 11.905], [6.404, 2.602, 19.226], [6.149, 2.164, 16.247], [7.348, 4.229, 15.331], [3.908, 5.652, 17.851], [0.556, 7.292, 16.419], [1.06, 5.734, 17.923], [5.101, 8.895, 15.658], [8.795, 9.12, 11.747], [5.826, 8.476, 12.806], [5.891, 4.022, 17.513], [9.966, 9.719, 14.358], [2.435, 4.213, 18.134], [4.64, 10.09, 13.646], [2.269, 3.421, 16.358], [2.322, 6.594, 15.292]]}, "structure_after_r2SCAN": {"cell_angstrom": [10.5, 10.5, 29.0], "elements": "Si O O Si O O Si O O O O O O O O O O O Si Si O Si O O O O Si Si O O Si O O Si Si O Si O Si Si O O O O Si Si O O O O O O O Si Si O O O Si Si Si O O Si O O O Si O O O Si O O O O Hf O O O O Hf O O O O Hf O O O O O O Hf O Hf O O Hf O O O O Hf Hf Hf Hf Hf O Hf Hf Hf Hf O Hf Hf Hf O Hf O O O O Hf O Hf O O O O O O O O O O Hf O O Hf O Hf O O Sn Dy Dy O O Dy O O O O Dy O O O O Dy O Sn Dy O O", "tags": "001001101000110110010000100110111011001001111000011011011100100101110101111211211112112222121222212212221121211121221122111221112212122211222112111111111111111111111", "positions_angstrom": [[9.808, 4.388, 5.965], [6.827, 3.411, 7.759], [9.474, 6.47, 12.038], [0.954, 9.727, 6.412], [6.502, 7.398, 5.416], [5.024, 6.859, 9.743], [3.015, 4.514, 9.156], [2.878, 5.903, 8.321], [8.582, 7.476, 9.749], [0.759, 0.532, 5.426], [5.803, 4.938, 5.968], [9.678, 7.114, 7.42], [5.705, 5.924, 12.088], [4.582, 0.838, 11.495], [9.866, 4.404, 7.58], [2.963, 8.262, 9.292], [9.863, 0.851, 12.06], [4.779, 7.23, 7.253], [6.358, 0.833, 6.4], [8.714, 0.055, 11.121], [8.28, 4.0, 5.57], [10.03, 7.358, 5.857], [0.396, 3.266, 5.472], [7.738, 0.859, 7.299], [9.1, 3.923, 13.119], [0.888, 8.255, 5.731], [6.811, 3.658, 6.162], [9.979, 0.686, 13.768], [2.541, 9.889, 11.312], [4.859, 0.7, 7.116], [10.492, 4.293, 9.081], [2.684, 7.384, 11.888], [6.233, 4.572, 10.02], [3.263, 0.778, 7.551], [5.827, 3.414, 8.989], [3.618, 4.883, 10.682], [3.914, 7.117, 8.596], [10.159, 9.804, 7.434], [6.007, 1.678, 11.341], [6.037, 6.415, 6.611], [4.265, 3.652, 8.578], [0.89, 4.977, 12.865], [5.969, 2.031, 9.774], [1.591, 3.812, 9.062], [5.15, 5.554, 10.665], [0.844, 1.93, 6.277], [7.196, 6.24, 7.77], [6.655, 10.052, 5.419], [10.175, 5.834, 5.29], [2.261, 2.05, 11.354], [0.081, 5.787, 9.744], [2.39, 1.992, 6.84], [8.557, 1.276, 14.296], [3.076, 0.868, 10.738], [7.415, 8.677, 5.813], [0.557, 8.183, 10.573], [9.802, 3.305, 10.111], [3.222, 0.852, 9.152], [9.21, 0.554, 7.946], [8.287, 7.394, 8.188], [9.74, 5.392, 13.239], [6.299, 2.237, 5.556], [8.869, 8.301, 5.169], [2.16, 8.378, 10.715], [10.222, 1.77, 7.477], [4.301, 6.577, 14.025], [7.295, 0.753, 11.549], [5.589, 7.135, 13.124], [7.6, 8.695, 7.456], [9.04, 0.306, 9.552], [2.43, 9.941, 7.08], [9.909, 7.006, 10.574], [6.979, 7.233, 13.926], [6.999, 0.482, 17.32], [5.32, 5.914, 19.551], [5.441, 9.398, 23.257], [3.808, 7.658, 16.036], [7.245, 8.305, 18.654], [1.943, 9.401, 23.259], [2.015, 0.798, 19.599], [6.082, 0.578, 14.133], [7.063, 2.694, 14.166], [0.584, 0.7, 17.39], [3.688, 6.995, 21.254], [3.957, 8.515, 17.941], [-0.266, 8.643, 17.959], [3.686, 2.998, 22.831], [8.939, 6.959, 23.216], [0.19, 9.72, 21.446], [1.939, 4.146, 23.268], [9.528, 6.183, 14.642], [5.437, 1.705, 23.202], [9.08, 6.003, 19.654], [1.94, 10.835, 21.725], [0.182, 1.75, 21.246], [5.442, 10.836, 21.729], [3.685, 1.745, 21.245], [5.623, 6.667, 16.259], [8.941, 10.839, 21.732], [8.941, 9.403, 23.263], [3.425, 3.379, 17.751], [3.69, 9.718, 21.44], [7.19, 1.749, 21.249], [3.691, 8.252, 22.835], [8.378, 9.506, 17.731], [3.56, 7.019, 19.173], [0.187, 2.997, 22.836], [7.16, 1.676, 19.071], [5.434, 4.146, 23.258], [-0.004, 1.806, 19.01], [7.222, 6.452, 19.117], [7.55, 6.306, 15.652], [7.192, 8.252, 22.836], [3.618, 0.715, 17.488], [5.438, 5.586, 21.735], [1.938, 5.587, 21.741], [0.283, 7.035, 19.112], [6.067, 2.854, 12.438], [0.19, 8.254, 22.841], [8.938, 1.707, 23.206], [0.856, 3.326, 18.216], [3.558, 1.079, 14.862], [2.046, 9.075, 16.234], [8.94, 5.589, 21.742], [7.193, 6.998, 21.254], [2.098, 9.809, 18.046], [8.863, 10.747, 19.446], [5.386, 0.619, 19.669], [7.19, 4.472, 21.448], [7.194, 9.72, 21.443], [1.933, 5.748, 19.558], [1.94, 6.958, 23.212], [8.757, 2.768, 18.888], [1.936, 1.704, 23.196], [0.189, 4.473, 21.454], [5.443, 6.956, 23.206], [5.19, 0.627, 16.027], [8.309, 8.402, 15.99], [3.685, 4.469, 21.443], [7.188, 3.0, 22.836], [8.937, 4.148, 23.268], [3.908, 1.924, 19.114], [7.443, 5.391, 17.489], [0.186, 7.0, 21.258], [2.467, 6.052, 13.34], [1.919, 1.967, 15.895], [7.572, 9.392, 13.76], [1.904, 8.311, 19.413], [0.713, 1.65, 14.062], [0.355, 2.885, 11.931], [5.713, 2.999, 18.726], [5.8, 2.55, 15.793], [7.018, 4.555, 14.917], [3.44, 6.01, 17.359], [0.152, 7.998, 15.694], [0.535, 6.237, 17.29], [4.796, 9.214, 15.287], [8.557, 9.148, 11.823], [5.44, 8.641, 12.601], [5.354, 4.407, 16.992], [10.017, 9.658, 14.24], [1.872, 4.742, 17.31], [4.042, 10.129, 13.355], [2.073, 4.088, 15.443], [2.012, 7.08, 14.916]]}, "notes_on_the_results": {"known_limit": "Where our DFT code holds a lanthanide's 4f shell in the core, it uses pslibrary's PAW files with an added f projector. That projector was set by agreement with VASP, so a repeat in VASP isn't wholly independent. "}, "run_times": ["melt and quench of 2 cells with the learned potential PET-MAD, 64 runs (165 atoms): 2,145 to 5,283 s each on 4 vCPUs (AMD EPYC, Intel Xeon).", "r²SCAN relaxation in our DFT code, 126 runs (165 atoms): 118 to 1,327 s each on 16 vCPUs (AMD EPYC, Intel Xeon).", "HSE06 single point in our DFT code, 4 runs (165 atoms): 868 to 1,175 s each on 16 vCPUs (AMD EPYC, Intel Xeon)."]}